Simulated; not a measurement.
{"formula": "Y8Sn3GeTe4", "space_group": "R-3m", "property": "optical response and colour of a metal", "method": {"name": "r²SCAN+rVV10", "program": "dft", "known_error": "In our tests on 21 metals, its reflectance near 633 nm missed the measured one by 4 percentage points in the median, but by 19 to 28 in copper, TiN and AuAl₂, and in an earlier test by 38 in VN."}, "notes": ["The spectrum is that of independent particles, without local fields or spin–orbit coupling. The free electrons' damping isn't calculated, but taken as 0.1 eV. The transitions between bands are smeared by 0.1 eV, and their lifetimes, which would smooth peaks and dips, are left out.", "A reflectance is a flat surface's at normal incidence, and the colour is that of its mirror reflection in daylight. They and ε are means over polarisations. The film is free-standing and has that mean ε, and the sunlight is AM1.5G. The sphere is far smaller than the wavelength, and a value for a range is a mean over photon energy."], "caution": "Some of these results are doubtful; see the notes after them.", "values": {"unscreened_plasma_energy_of_free_electrons_eV": null, "polarisation_of_plasmon_and_onset": "none, as they are those of the mean ε", "lowest_plasmon_eV": null, "interband_onset_eV": null, "reflectance_percent": {"450 nm": 35, "550 nm": 36, "633 nm": 39, "650 nm": 39}, "permittivity_at_633_nm": {"ε1": 5.6, "ε2": 11}, "interband_ε2": {"0.5 eV": 14, "0.75 eV": 12, "1 eV": 14, "1.25 eV": 15, "1.5 eV": 13, "2 eV": 11, "3 eV": 9.5, "5 eV": 8.8}, "colour_CIELAB": {"L*": 67, "a*": 2, "b*": 2, "C*": 3}, "sunlight_absorbed_by_an_opaque_piece_percent": 60, "daylight_through_a_10_nm_film_percent": 39, "width_of_hyperbolic_range_eV": 0.0, "absorption_of_a_small_sphere_in_water_um2_per_um3": {"400 to 700 nm": 15, "700 to 1350 nm": 6.0}, "mean_interband_ε2_from_800_to_2500_nm": 14}, "structure": {"cell": {"a": 8.687, "c": 21.457}, "sites": [["Y", "6c", 0, 0, 0.2455], ["Y", "18h", 0.1621, 0.8379, 0.5763], ["Sn", "9d", 0.5, 0, 0.5], ["Ge", "3b", 0, 0, 0.5], ["Te", "3a", 0, 0, 0], ["Te", "9e", 0.5, 0, 0]], "relaxed_in": "r²SCAN+rVV10", "starting_structure": "a calculated one from the Alexandria database"}, "ground_state": {"method": "r²SCAN+rVV10", "program": "dft", "energy_above_hull_meV_per_atom": 16, "magnetic_order": "none"}, "notes_on_the_results": {"notes": ["In this method it is a semimetal, whose few free carriers depend on how the Fermi level is smeared. Their plasma energy comes out about 1.4 eV (1.4 across c and 1.5 along c), which is too rough to count as a value, and the plasmon gets none either.", "Up to 8 eV, the mean ε₂ of the transitions between bands has a local peak of 15 at 1.2 eV. It is already over 1 at 0.3 eV, the lowest energy that is looked at, so no onset is given.", "The absorption of a small sphere of it in water has no strong, clear peak between 0.5 and 5 eV, but rises to 49 μm² per μm³ by 5 eV. The sphere's plasmon needs ε₁ near −3.5 and a small ε₂.", "From 5.39 eV to 6.44 eV, ε₁ is negative for one polarisation and positive for another, and that is the widest of several such stretches. But to count as hyperbolic it has to be larger in size than ε₂ in both, and no such range is 0.05 eV wide. Within that stretch it comes nearest at 6.24 eV, where ε is −1.5 + 6.8i across c and 0.75 + 7.0i along c.", "The remaining notes are on the crystal's structure and ground state.", "The ground state's bands, in r²SCAN+rVV10, touch or overlap only slightly, and that functional can close a real gap."]}, "run_times": {"this_property": ["r²SCAN+rVV10 single point with independent-particle optics (16 atoms, 5×5×5 k-mesh, 272 bands, k·p interpolation between the k-points): 58 s on 16 vCPUs (AMD EPYC)."]}}